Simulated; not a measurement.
{"formula": "La6AlSi2", "space_group": "Immm", "property": "plasma frequency and Fermi velocity", "method": {"name": "r²SCAN", "program": "The DFT code and BoltzTraP2 26.3.1", "known_error": "In our tests on 28 metals, its plasma frequencies missed the measured ones by 13% in the median and were mostly too high, most of all in the magnets Fe and FeSn, at 1.7 and 2.6 times the measured."}, "notes": ["BoltzTraP2 interpolated the bands from 1245 irreducible k-points. The sums over the Fermi surface are at 300 K, without spin–orbit coupling. The plasma frequency is Drude's, unscreened. All electrons are taken to have one mean free path λ, which isn't calculated. Correlations that make electrons heavier are left out."], "values": {"plasma_frequency_eV": 1.55, "rms_fermi_velocity_1e5_m_per_s": 1.83, "resistivity_times_mean_free_path_1e-16_ohm_m2": 40.4, "lowest_plasma_frequency_eV": 1.27, "highest_plasma_frequency_eV": 1.73, "resistivity_times_mean_free_path_along_best_axis_1e-16_ohm_m2": 32.2, "resistivity_times_mean_free_path_along_worst_axis_1e-16_ohm_m2": 60.4}, "structure": {"cell": {"a": 9.986, "b": 10.416, "c": 10.643}, "sites": [["La", "8l", 0, 0.2012, 0.2436], ["La", "8m", 0.2892, 0, 0.3223], ["La", "8n", 0.268, 0.1792, 0], ["Al", "2a", 0, 0, 0], ["Al", "2c", 0.5, 0.5, 0], ["Si", "4g", 0, 0.3777, 0], ["Si", "4j", 0.5, 0, 0.1112]], "relaxed_in": "r²SCAN", "starting_structure": "a calculated one from the Alexandria database"}, "ground_state": {"method": "r²SCAN", "program": "dft", "energy_above_hull_meV_per_atom": 20, "magnetic_order": "none"}, "notes_on_the_results": {"notes": ["The plasma frequency is 1.73 eV along b, 1.60 along c and 1.27 along a, with a root mean square of 1.55. On their own k-mesh, these sums have 0.84 states per eV and atom at the Fermi level.", "The resistivity times λ is 32.2 × 10⁻¹⁶ Ω m² along b, 37.7 along c and 60.4 along a, with a harmonic mean of 40.4."]}, "run_times": {"this_property": ["r²SCAN single point with band energies, 9 runs (18 atoms, 96 k-points): from 24 s (bands at 38 k-points) to 2.5 min (bands at 1,245 k-points) on 16 vCPUs (AMD EPYC), summing to 9.6 min.", "BoltzTraP2, band interpolation and Boltzmann transport, 5 runs (18 atoms, 13 bands): from 4 s (38 irreducible k-points) to 15 s (1,245 irreducible k-points) on 4 vCPUs (AMD EPYC), summing to 33 s.", "Together these used 2.6 vCPU-hours."]}}